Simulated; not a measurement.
{"formula": "Nb3Ir", "space_group": "Pm-3n", "property": "sound speeds, the Debye temperature, and rough estimates of the thermal conductivity", "method": {"name": "Christoffel's equation for sound, starting from the crystal as relaxed in optB88-vdW", "program": "VASP 6.6.1", "run_in": "optB88-vdW", "by_quantity": ["Debye temperature, longitudinal speed of sound, transverse speed of sound: optB88-vdW, from the elastic constants"], "in_general": "The elastic constants, from strained cells in the ground state's own method, give the speeds and the Debye temperature. Cahill's model gives the conductivity of a glass, and Slack's formula a rough one for the crystal, with no scattering calculated and the anharmonicity guessed from Poisson's ratio. In our test on 51 measured crystals, with r²SCAN's elastic constants, Slack's was typically off by a factor of 2.6, either way. The ground state's own program gives the stresses. Our own scripts fit the elastic constants to them, and apply the published formulas."}, "values": {"longitudinal_sound_speed_of_a_polycrystal_in_km/s": 5.59, "shear_sound_speed_of_a_polycrystal_in_km/s": 2.94, "Debye_mean_of_the_sound_speeds_in_km/s": 3.25, "highest_sound_speed_in_any_direction_in_km/s": 6.11, "lowest_sound_speed_in_any_direction_in_km/s": 2.54, "acoustic_impedance_of_a_polycrystal_in_MRayl": 63.5, "Debye_temperature_from_the_elastic_constants_in_K": 375, "least_lattice_thermal_conductivity_at_300_K_by_Cahill's_model_in_W/(m_K)": 0.86, "lattice_thermal_conductivity_at_300_K_by_Slack's_formula_in_W/(m_K)": null}, "structure": {"cell": {"a": 5.163}, "sites": [["Nb", "6c", 0.25, 0, 0.5], ["Ir", "2a", 0, 0, 0]], "relaxed_in": "optB88-vdW", "starting_structure": "a measured one from the Crystallography Open Database"}, "notes_on_the_results": {"notes": ["Sound, from the elastic constants by VASP's optB88-vdW: in a polycrystal 5.59 km/s lengthwise and 2.94 in shear, from a bulk modulus of 224 GPa, a shear modulus of 98.4 GPa and a density of 11.36 g/cm³. Its acoustic impedance is 63.5 MRayl.", "The three waves' speeds in km/s are 6.11, 2.54 and 2.54 along a. Over all directions they range from 2.54 to 6.11.", "Debye temperature: 375 K, from a mean speed of 3.25 km/s, which is over the single crystal's directions and weights the slowest waves most.", "Cahill's model gives 0.86 W/(m K) at 300 K for the conductivity that its lattice would have as a glass, which is roughly the least that it could have.", "In optB88-vdW it is a metal, whose electrons carry and scatter heat, so Slack's estimate is left out."]}, "run_times": {"this_calculation": ["The learned potential PET-OMat, finite-difference Hessian to precondition DFT's relaxation, 2 runs (8 atoms): 8 to 9 s each on 4 vCPUs (Intel Xeon).", "VASP, optB88-vdW relaxation in a fixed cell for the elastic constants, 2 runs (8 atoms, 13×13×13 k-mesh, 3 steps): 15 to 20 min each on 16 vCPUs.", "Together these used 9.3 vCPU-hours."]}}